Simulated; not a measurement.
{"material": "Ge/Si₀.₉₀₆₂₅Sn₀.₀₉₃₇₅ on Si₀.₂₅Ge₀.₇₅(110)", "family": "junctions of silicon, germanium and tin", "design": {"substrate": "Si0.25Ge0.75", "face": "110", "first": "Ge", "second": "Si0.90625Sn0.09375"}, "junction": "Ge/Si₀.₉₀₆₂₅Sn₀.₀₉₃₇₅ on Si₀.₂₅Ge₀.₇₅(110)", "substrate": "Si0.25Ge0.75", "face": "110", "method": "VASP. Each layer is strained to the substrate's lattice and relaxed in r²SCAN+rVV10. Its band edges are HSE06's, plus the shift that spin–orbit coupling gives the valence edge in r²SCAN. A superlattice of the two, relaxed in r²SCAN, lines them up. An alloy's conduction edge is the centre of its lowest unfolded valley. Its valence edge comes from the centre of its cell's three top levels, split again by the standard three-band formula, with its parents' calculated splitting under this strain and the cell's own strength of spin–orbit coupling.", "check_against_measurements": {"summary": "Against 19 measured junctions on (001), the barrier for holes missed by 0.10 eV on average, which passed narrowly. Most were measured by only one laboratory each, 17 have pure silicon as one side, and only three differ in tin, by up to 10%. The four barriers for electrons all join silicon to alloys with at most 35% germanium, so those in germanium-rich or tin alloys are unchecked, as are junctions of germanium with its tin alloys, the (110) face and the gaps.", "properties": {"barrier for holes": {"bar": "met", "least_change_taken_as_resolved": "0.2 eV"}, "barrier for electrons": {"bar": "missed, with only four measured junctions against the six needed, though those were 0.05 eV off on average", "least_change_taken_as_resolved": "0.2 eV"}}}, "limits": "The atoms are at rest and the interfaces abrupt. Each layer is taken as coherent and uniform, whether or not it could be grown so. This method's gaps are mostly too small, by up to about 0.3 eV in cubic III–V compounds, 0.5 in cubic II–VI ones and 0.9 in ZnO, so it can close a narrow gap that is really open. Against the centre of the top levels in cells of 256 atoms, in r²SCAN without spin–orbit coupling, an alloy's valence edge was mostly within 0.04 eV, but up to 0.12 too low in alloys of very unlike anions, whose highest, partly localised level lay up to 0.18 above it. The small cell also mixes the valleys, so the conduction edge can lie 0.3 eV above the cell's lowest level, and is then uncertain by about 0.1.", "definition": "A barrier is the step in energy that a carrier meets in passing from the first layer into the second, as the mean of the superlattice's two interfaces. For electrons it is the second layer's conduction edge less the first's, and for holes the first layer's valence edge less the second's.", "barriers_eV": {"HSE06": {"electrons": -0.334, "holes": 0.477}, "HSE06 with spin–orbit coupling": {"electrons": -0.334, "holes": 0.542}}, "alignment_as_calculated": "of type II, with electrons in the second layer and holes in the first, whose edges lie 0.31 eV apart", "first_layer": {"material": "Ge", "cell": "four atoms", "unstrained_a_by_Vegards_law_A": 5.65, "mean_strain_in_plane_percent": -0.96, "strain_along_growth_axis_percent": 0.44, "mean_tensile_stress_in_plane_GPa": -1.8, "mean_bond_lengths_A": {"Ge–Ge": 2.435}, "band_gap_eV": {"HSE06": 0.739, "HSE06 with spin–orbit coupling": 0.646}, "HSE06_valleys_above_conduction_edge_eV": {"L": [0.16, 0.16, -0.0, -0.0], "Δ": [0.27, 0.27, 0.18], "Γ": [0.26], "X": [0.47, 0.47, 0.29]}, "r2SCAN_splitting_of_top_two_valence_bands_eV": 0.071, "structure_before_relaxing": {"cell_A": [[3.957, 0.0, 0.0], [0.0, 5.596, 0.0], [0.0, 0.0, 4.018]], "symbols": ["Ge", "Ge", "Ge", "Ge"], "positions_A": [[0.0, 0.0, 1.005], [0.0, 1.399, 3.014], [1.978, 2.798, 3.014], [1.978, 4.197, 1.005]]}, "structure_after_relaxing": {"cell_A": [[3.957, 0.0, 0.0], [0.0, 5.596, 0.0], [0.0, 0.0, 4.013]], "symbols": ["Ge", "Ge", "Ge", "Ge"], "positions_A": [[0.0, 0.005, 1.003], [-0.0, 1.394, 3.01], [1.978, 2.803, 3.01], [1.978, 4.192, 1.003]]}}, "second_layer": {"material": "Si0.90625Sn0.09375", "cell": "one special quasirandom structure of 32 atoms", "unstrained_a_by_Vegards_law_A": 5.535, "mean_strain_in_plane_percent": 1.1, "strain_along_growth_axis_percent": -0.56, "mean_tensile_stress_in_plane_GPa": 2.4, "mean_bond_lengths_A": {"Si–Si": 2.383, "Si–Sn": 2.538, "Sn–Sn": 2.708}, "band_gap_eV": {"HSE06": 0.882, "HSE06 with spin–orbit coupling": 0.854}, "HSE06_valleys_above_conduction_edge_eV": {"Δ": [0.03, 0.02, 0.0], "X": [0.11, 0.13, 0.02], "L": [0.66, 0.68, 0.86, 0.87], "Γ": [1.75]}, "splitting_of_top_two_valence_bands_from_its_parents_under_this_strain_eV": 0.11, "small_cells_own_highest_level_above_the_valence_edge_eV": 0.006, "structure_before_relaxing": {"cell_A": [[7.914, 0.0, 0.0], [0.0, 11.192, 0.0], [0.0, 0.0, 7.776]], "symbols": ["Si", "Si", "Si", "Si", "Si", "Si", "Si", "Si", "Si", "Si", "Si", "Si", "Si", "Si", "Sn", "Si", "Si", "Si", "Si", "Si", "Si", "Si", "Si", "Si", "Si", "Si", "Si", "Si", "Si", "Sn", "Si", "Sn"], "positions_A": [[0.0, 0.0, 0.972], [0.0, 1.399, 2.916], [1.978, 2.798, 2.916], [1.978, 4.197, 0.972], [0.0, 0.0, 4.86], [0.0, 1.399, 6.804], [1.978, 2.798, 6.804], [1.978, 4.197, 4.86], [0.0, 5.596, 0.972], [0.0, 6.995, 2.916], [1.978, 8.394, 2.916], [1.978, 9.793, 0.972], [0.0, 5.596, 4.86], [0.0, 6.995, 6.804], [1.978, 8.394, 6.804], [1.978, 9.793, 4.86], [3.957, 0.0, 0.972], [3.957, 1.399, 2.916], [5.935, 2.798, 2.916], [5.935, 4.197, 0.972], [3.957, 0.0, 4.86], [3.957, 1.399, 6.804], [5.935, 2.798, 6.804], [5.935, 4.197, 4.86], [3.957, 5.596, 0.972], [3.957, 6.995, 2.916], [5.935, 8.394, 2.916], [5.935, 9.793, 0.972], [3.957, 5.596, 4.86], [3.957, 6.995, 6.804], [5.935, 8.394, 6.804], [5.935, 9.793, 4.86]]}, "structure_after_relaxing": {"cell_A": [[7.914, 0.0, 0.0], [0.0, 11.192, 0.0], [0.0, 0.0, 7.783]], "symbols": ["Si", "Si", "Si", "Si", "Si", "Si", "Si", "Si", "Si", "Si", "Si", "Si", "Si", "Si", "Sn", "Si", "Si", "Si", "Si", "Si", "Si", "Si", "Si", "Si", "Si", "Si", "Si", "Si", "Si", "Sn", "Si", "Sn"], "positions_A": [[-0.009, 0.046, 1.016], [-0.002, 1.463, 2.9], [1.958, 2.792, 2.898], [1.958, 4.171, 0.993], [0.095, 0.149, 4.828], [0.02, 1.436, 6.83], [1.978, 2.819, 6.83], [1.958, 4.172, 4.843], [-0.001, 5.535, 0.998], [0.013, 6.975, 2.9], [1.976, 8.401, 2.911], [1.97, 9.925, 1.103], [-0.024, 5.562, 4.844], [-0.081, 6.872, 6.833], [1.869, 8.496, 6.802], [1.966, 9.937, 4.723], [3.978, 0.022, 0.994], [3.959, 1.459, 2.9], [5.953, 2.768, 2.917], [5.947, 4.148, 1.01], [3.868, 0.124, 4.844], [3.937, 1.433, 6.829], [5.933, 2.792, 6.81], [5.946, 4.15, 4.824], [3.948, 5.438, 1.103], [3.937, 6.963, 2.895], [5.933, 8.281, 2.812], [5.962, 9.812, 1.007], [3.965, 5.466, 4.728], [4.043, 6.881, 6.824], [6.061, 8.38, 6.936], [5.956, 9.821, 4.849]]}}, "superlattice_before_relaxing": {"cell_A": [[7.914, 0.0, 0.0], [0.0, 11.192, 0.0], [0.0, 0.0, 31.618]], "symbols": ["Ge", "Ge", "Ge", "Ge", "Ge", "Ge", "Ge", "Ge", "Ge", "Ge", "Ge", "Ge", "Ge", "Ge", "Ge", "Ge", "Ge", "Ge", "Ge", "Ge", "Ge", "Ge", "Ge", "Ge", "Ge", "Ge", "Ge", "Ge", "Ge", "Ge", "Ge", "Ge", "Ge", "Ge", "Ge", "Ge", "Ge", "Ge", "Ge", "Ge", "Ge", "Ge", "Ge", "Ge", "Ge", "Ge", "Ge", "Ge", "Ge", "Ge", "Ge", "Ge", "Ge", "Ge", "Ge", "Ge", "Ge", "Ge", "Ge", "Ge", "Ge", "Ge", "Ge", "Ge", "Si", "Si", "Si", "Si", "Si", "Si", "Si", "Si", "Si", "Si", "Si", "Si", "Si", "Si", "Sn", "Si", "Si", "Si", "Si", "Si", "Si", "Si", "Si", "Si", "Si", "Si", "Si", "Si", "Si", "Sn", "Si", "Sn", "Si", "Si", "Si", "Si", "Si", "Si", "Si", "Si", "Si", "Si", "Si", "Si", "Si", "Si", "Sn", "Si", "Si", "Si", "Si", "Si", "Si", "Si", "Si", "Si", "Si", "Si", "Si", "Si", "Si", "Sn", "Si", "Sn"], "positions_A": [[0.0, 0.005, 1.003], [0.0, 1.394, 3.01], [1.978, 2.803, 3.01], [1.978, 4.192, 1.003], [0.0, 0.005, 5.016], [0.0, 1.394, 7.022], [1.978, 2.803, 7.022], [1.978, 4.192, 5.016], [0.0, 0.005, 9.029], [0.0, 1.394, 11.035], [1.978, 2.803, 11.035], [1.978, 4.192, 9.029], [0.0, 0.005, 13.042], [0.0, 1.394, 15.048], [1.978, 2.803, 15.048], [1.978, 4.192, 13.042], [0.0, 5.601, 1.003], [0.0, 6.99, 3.01], [1.978, 8.399, 3.01], [1.978, 9.788, 1.003], [0.0, 5.601, 5.016], [0.0, 6.99, 7.022], [1.978, 8.399, 7.022], [1.978, 9.788, 5.016], [0.0, 5.601, 9.029], [0.0, 6.99, 11.035], [1.978, 8.399, 11.035], [1.978, 9.788, 9.029], [0.0, 5.601, 13.042], [0.0, 6.99, 15.048], [1.978, 8.399, 15.048], [1.978, 9.788, 13.042], [3.957, 0.005, 1.003], [3.957, 1.394, 3.01], [5.935, 2.803, 3.01], [5.935, 4.192, 1.003], [3.957, 0.005, 5.016], [3.957, 1.394, 7.022], [5.935, 2.803, 7.022], [5.935, 4.192, 5.016], [3.957, 0.005, 9.029], [3.957, 1.394, 11.035], [5.935, 2.803, 11.035], [5.935, 4.192, 9.029], [3.957, 0.005, 13.042], [3.957, 1.394, 15.048], [5.935, 2.803, 15.048], [5.935, 4.192, 13.042], [3.957, 5.601, 1.003], [3.957, 6.99, 3.01], [5.935, 8.399, 3.01], [5.935, 9.788, 1.003], [3.957, 5.601, 5.016], [3.957, 6.99, 7.022], [5.935, 8.399, 7.022], [5.935, 9.788, 5.016], [3.957, 5.601, 9.029], [3.957, 6.99, 11.035], [5.935, 8.399, 11.035], [5.935, 9.788, 9.029], [3.957, 5.601, 13.042], [3.957, 6.99, 15.048], [5.935, 8.399, 15.048], [5.935, 9.788, 13.042], [7.905, 0.046, 17.067], [7.912, 1.463, 18.951], [1.958, 2.792, 18.95], [1.958, 4.171, 17.044], [0.095, 0.149, 20.879], [0.02, 1.436, 22.881], [1.978, 2.819, 22.882], [1.958, 4.172, 20.894], [7.913, 5.535, 17.049], [0.013, 6.975, 18.951], [1.976, 8.401, 18.962], [1.97, 9.925, 17.154], [7.89, 5.562, 20.895], [7.833, 6.872, 22.884], [1.869, 8.496, 22.853], [1.966, 9.937, 20.774], [3.978, 0.022, 17.045], [3.959, 1.459, 18.951], [5.953, 2.768, 18.968], [5.947, 4.148, 17.062], [3.868, 0.124, 20.895], [3.937, 1.433, 22.88], [5.933, 2.792, 22.861], [5.946, 4.15, 20.875], [3.948, 5.438, 17.155], [3.937, 6.963, 18.946], [5.933, 8.281, 18.863], [5.962, 9.812, 17.058], [3.965, 5.466, 20.779], [4.043, 6.881, 22.876], [6.061, 8.38, 22.987], [5.956, 9.821, 20.9], [7.905, 0.046, 24.851], [7.912, 1.463, 26.735], [1.958, 2.792, 26.733], [1.958, 4.171, 24.828], [0.095, 0.149, 28.662], [0.02, 1.436, 30.665], [1.978, 2.819, 30.665], [1.958, 4.172, 28.678], [7.913, 5.535, 24.832], [0.013, 6.975, 26.735], [1.976, 8.401, 26.746], [1.97, 9.925, 24.937], [7.89, 5.562, 28.678], [7.833, 6.872, 30.668], [1.869, 8.496, 30.637], [1.966, 9.937, 28.558], [3.978, 0.022, 24.829], [3.959, 1.459, 26.734], [5.953, 2.768, 26.752], [5.947, 4.148, 24.845], [3.868, 0.124, 28.679], [3.937, 1.433, 30.664], [5.933, 2.792, 30.644], [5.946, 4.15, 28.659], [3.948, 5.438, 24.938], [3.937, 6.963, 26.729], [5.933, 8.281, 26.647], [5.962, 9.812, 24.841], [3.965, 5.466, 28.563], [4.043, 6.881, 30.659], [6.061, 8.38, 30.77], [5.956, 9.821, 28.684]]}, "superlattice_after_relaxing": {"cell_A": [[7.914, 0.0, 0.0], [0.0, 11.192, 0.0], [0.0, 0.0, 31.618]], "symbols": ["Ge", "Ge", "Ge", "Ge", "Ge", "Ge", "Ge", "Ge", "Ge", "Ge", "Ge", "Ge", "Ge", "Ge", "Ge", "Ge", "Ge", "Ge", "Ge", "Ge", "Ge", "Ge", "Ge", "Ge", "Ge", "Ge", "Ge", "Ge", "Ge", "Ge", "Ge", "Ge", "Ge", "Ge", "Ge", "Ge", "Ge", "Ge", "Ge", "Ge", "Ge", "Ge", "Ge", "Ge", "Ge", "Ge", "Ge", "Ge", "Ge", "Ge", "Ge", "Ge", "Ge", "Ge", "Ge", "Ge", "Ge", "Ge", "Ge", "Ge", "Ge", "Ge", "Ge", "Ge", "Si", "Si", "Si", "Si", "Si", "Si", "Si", "Si", "Si", "Si", "Si", "Si", "Si", "Si", "Sn", "Si", "Si", "Si", "Si", "Si", "Si", "Si", "Si", "Si", "Si", "Si", "Si", "Si", "Si", "Sn", "Si", "Sn", "Si", "Si", "Si", "Si", "Si", "Si", "Si", "Si", "Si", "Si", "Si", "Si", "Si", "Si", "Sn", "Si", "Si", "Si", "Si", "Si", "Si", "Si", "Si", "Si", "Si", "Si", "Si", "Si", "Si", "Sn", "Si", "Sn"], "positions_A": [[-0.013, 0.114, 0.987], [-0.013, 1.385, 3.065], [1.971, 2.77, 3.028], [1.955, 4.125, 0.999], [0.004, -0.028, 5.049], [0.002, 1.388, 7.043], [1.979, 2.803, 7.036], [1.986, 4.192, 5.021], [-0.0, 0.01, 9.064], [-0.0, 1.392, 11.078], [1.977, 2.802, 11.075], [1.978, 4.181, 9.058], [-0.004, 0.009, 13.088], [-0.009, 1.363, 15.128], [1.974, 2.794, 15.121], [1.977, 4.176, 13.096], [-0.012, 5.562, 0.978], [-0.002, 6.985, 2.984], [1.98, 8.408, 3.031], [1.966, 9.914, 1.11], [0.009, 5.613, 5.017], [0.005, 6.983, 7.046], [1.982, 8.395, 7.076], [1.986, 9.761, 5.061], [0.002, 5.595, 9.06], [0.001, 6.98, 11.077], [1.979, 8.398, 11.077], [1.978, 9.79, 9.073], [-0.001, 5.6, 13.098], [-0.004, 6.983, 15.121], [1.978, 8.414, 15.099], [1.977, 9.786, 13.082], [3.986, 0.064, 0.944], [3.977, 1.387, 3.01], [5.949, 2.795, 3.056], [5.955, 4.087, 0.991], [3.958, -0.008, 5.023], [3.959, 1.39, 7.034], [5.938, 2.805, 7.04], [5.935, 4.215, 5.039], [3.959, 0.009, 9.059], [3.957, 1.392, 11.077], [5.937, 2.803, 11.08], [5.938, 4.182, 9.063], [3.958, 0.009, 13.093], [3.961, 1.366, 15.136], [5.935, 2.814, 15.133], [5.935, 4.179, 13.098], [3.964, 5.462, 1.141], [3.964, 6.985, 3.042], [5.941, 8.414, 3.023], [5.971, 9.806, 1.011], [3.954, 5.622, 5.063], [3.956, 6.984, 7.08], [5.936, 8.389, 7.062], [5.933, 9.767, 5.052], [3.957, 5.589, 9.074], [3.955, 6.98, 11.076], [5.935, 8.393, 11.066], [5.937, 9.786, 9.061], [3.955, 5.597, 13.085], [3.957, 6.983, 15.092], [5.932, 8.422, 15.09], [5.935, 9.782, 13.068], [7.913, -0.052, 17.08], [7.923, 1.467, 18.895], [1.966, 2.818, 18.925], [1.979, 4.233, 17.043], [0.092, 0.18, 20.844], [0.019, 1.442, 22.857], [1.977, 2.821, 22.862], [1.953, 4.169, 20.88], [7.925, 5.568, 17.068], [0.015, 6.977, 18.968], [1.974, 8.388, 18.942], [1.979, 9.802, 17.054], [7.884, 5.552, 20.887], [7.828, 6.876, 22.859], [1.866, 8.501, 22.8], [1.959, 9.962, 20.726], [3.952, -0.038, 17.098], [3.943, 1.465, 18.94], [5.942, 2.78, 18.921], [5.931, 4.247, 17.07], [3.865, 0.138, 20.882], [3.935, 1.437, 22.863], [5.931, 2.792, 22.839], [5.947, 4.131, 20.851], [3.941, 5.573, 17.027], [3.932, 6.97, 18.918], [5.931, 8.267, 18.846], [5.929, 9.799, 17.053], [3.968, 5.446, 20.731], [4.044, 6.887, 22.819], [6.062, 8.391, 22.95], [5.958, 9.84, 20.862], [7.906, 0.044, 24.814], [7.912, 1.465, 26.691], [1.959, 2.795, 26.694], [1.959, 4.182, 24.797], [0.096, 0.146, 28.614], [0.026, 1.469, 30.581], [1.982, 2.827, 30.59], [1.959, 4.188, 28.625], [7.912, 5.542, 24.803], [0.012, 6.984, 26.696], [1.975, 8.403, 26.709], [1.969, 9.922, 24.896], [7.89, 5.563, 28.623], [7.835, 6.877, 30.597], [1.868, 8.486, 30.599], [1.965, 9.938, 28.523], [3.975, 0.021, 24.797], [3.958, 1.46, 26.692], [5.951, 2.77, 26.708], [5.945, 4.158, 24.81], [3.866, 0.119, 28.627], [3.934, 1.461, 30.573], [5.934, 2.782, 30.557], [5.945, 4.162, 28.603], [3.948, 5.453, 24.896], [3.939, 6.973, 26.694], [5.933, 8.289, 26.62], [5.961, 9.816, 24.811], [3.966, 5.472, 28.526], [4.04, 6.882, 30.632], [6.064, 8.356, 30.739], [5.955, 9.823, 28.667]]}, "run_times": ["r²SCAN+rVV10 relaxation of a strained layer in VASP, 2 runs (4 to 32 atoms): 127 to 1,401 s each on 16 vCPUs (Intel Xeon).", "r²SCAN and HSE06 levels of a strained layer in VASP, 2 runs (4 to 32 atoms): 254 to 490 s each on 16 vCPUs (AMD EPYC).", "r²SCAN levels of a strained layer, without and with spin–orbit coupling, in VASP, 2 runs (4 to 32 atoms): 65 to 362 s each on 16 vCPUs (AMD EPYC, Intel Xeon).", "r²SCAN relaxation of the superlattice in VASP (128 atoms): 1,174 s on 60 vCPUs (Intel Xeon)."]}